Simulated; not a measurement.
{"formula": "AgSb(PO4)2", "space_group": "P-3", "property": "Bader charges", "method": {"name": "r²SCAN, with Bader's analysis of the density", "program": "our DFT code", "known_error": "In our tests on over 100 crystals, our DFT code's and VASP's mean charges of an element differed by 0.01 e in the median, and by about 0.3 e at most, in perchlorates, where our DFT code's match a calculation with all the electrons."}, "notes": ["A Bader charge is not an oxidation state: in a salt it's usually smaller, and in an alloy it also counts how the atoms share the space.", "Our own script averages the atoms' charges, and gives any maximum of the density on a bond between two like atoms of a non-metal or metalloid to those atoms.", "The values leave out spin–orbit coupling.", "The remaining notes are on the crystal's structure and ground state.", "r²SCAN puts Cu's and Ag's filled d levels too high, so such a compound's gap is typically 0.8 to 1.5 eV too narrow, and can close.", "With spin–orbit coupling a gap in r²SCAN is usually too narrow, so it needn't be nearer the real one than the gap without."], "values": {"mean_charges_e": {"Ag": 0.79, "Sb": 3.25, "P": 3.88, "O": -1.47}, "mean_basin_volumes_Å3": {"Ag": 21.1, "Sb": 8.4, "P": 2.8, "O": 14.5}}, "structure": {"cell": {"a": 4.737, "c": 7.79}, "sites": [["Ag", "1a", 0, 0, 0], ["Sb", "1b", 0, 0, 0.5], ["P", "2d", "1/3", "2/3", 0.2721], ["O", "2d", "1/3", "2/3", 0.0821], ["O", "6g", 0.0422, 0.3488, 0.348]], "relaxed_in": "r²SCAN", "starting_structure": "a calculated one from the Alexandria database"}, "ground_state": {"method": "r²SCAN", "program": "our DFT code", "energy_above_hull_meV_per_atom": 28, "magnetic_order": "none"}, "run_times": {"this_property": ["Our DFT code, r²SCAN single point with Bader charges (12 atoms, 288 k-points): 21 s on 4 vCPUs (AMD EPYC)."]}}